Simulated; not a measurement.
{"material": "amorphous Si₀.₉Ga₀.₁O₁.₄₂N₀.₃₅ on Ga₂AsSb", "family": "amorphous insulators on silicon, germanium and other cubic channels", "design": {"channel": "Ga2AsSb", "host": "Si", "guest": "Ga", "share": 0.1, "nitrogen": 0.2}, "what": "one cell of amorphous Si₀.₉Ga₀.₁O₁.₄₂N₀.₃₅", "formula": "Ga4N16O60Si39", "method": "Quenched from the melt with the learned potential PET-MAD, which also gave the vibrations, and relaxed with its cell in r²SCAN (our DFT code). The gap with vibrations is from one snapshot, so its difference from the gap at rest is noisy. A gap is at Γ. It passes over one filled level for every 20 anions, and up to as many empty ones that are spread over fewer than ten atoms. The optical permittivity is from r²SCAN in VASP.", "check_against_measurements": {"summary": "This method failed its check, against internal photoemission from one group on 12 channels and photoemission from seven groups on silicon. Between channels, a change in the insulator's conduction edge over the channel's valence edge was 0.68 eV off (root mean square), where 0.5 was allowed and predicting no change gives 0.70. A change of insulator was 0.69 eV off for electrons, against 0.64, and 0.87 for holes, against 0.92. Without silica, both were about twice as far off as predicting no change. Against internal photoemission, the conduction edges of insulators other than silica lay 0.5 eV too low on silicon, on average, and 0.5 eV too high on germanium. Barriers for holes were 0.7 eV too high on average, and Al₂O₃'s and HfO₂'s on silicon 0.9 to 2.3 eV too high. Nine of the alloy channels weren't compared, SiGe among them. The channel's gap, which the barrier for electrons subtracts, is unchecked, as are the density, the permittivity and the bonds.", "properties": {}}, "caveats": ["By our own rule, a cell is partly crystallised if its cations' strongest Bragg peak is over half a perfect crystal's. Glassy ones have 0.15 to 0.4 of it, and some lie between.", "The hybrid's gaps of these glasses can miss those of real films by about 2 eV either way. Silica's is 9.9 eV against a measured 8.9 (Afanas'ev and Stesmans, 2000)."], "quench_ps": 13.8, "partly_crystallised": false, "density_g_cm3": 2.643, "optical_permittivity_zz": 2.59, "gap_ev": {"r2scan": 4.611, "hse06": 5.652, "dielectric_dependent_pbe0": 7.712, "dielectric_dependent_pbe0_with_vibrations": 7.576}, "cations": {"Ga": {"anions_around": 3.75, "median_bond_angstrom": 1.85}, "Si": {"anions_around": 4.0, "median_bond_angstrom": 1.632}}, "largest_force_left_ev_angstrom": 0.04, "structure_from_learned_potential": {"lattice_angstrom": [[11.748, 0.0, 0.0], [0.0, 11.748, 0.0], [0.0, 0.0, 11.748]], "sites_fractional": [["Si", 0.5054, 0.1404, 0.8074], ["N", 0.7669, 0.7174, 0.3014], ["Si", 0.5675, 0.5668, 0.5116], ["O", 0.6253, 0.4338, 0.857], ["O", 0.2927, 0.6436, 0.7042], ["N", 0.0558, 0.9592, 0.8964], ["O", 0.3202, 0.8267, 0.2108], ["Si", 0.6007, 0.444, 0.3004], ["O", 0.0121, 0.5966, 0.4288], ["Ga", 0.8326, 0.8517, 0.3263], ["N", 0.1516, 0.4664, 0.7403], ["O", 0.6834, 0.2888, 0.543], ["N", 0.2898, 0.0947, 0.0078], ["N", 0.454, 0.8588, 0.6511], ["Si", 0.4335, 0.8873, 0.2599], ["N", 0.4609, 0.445, 0.0202], ["O", 0.7193, 0.7384, 0.0843], ["O", 0.3222, 0.6281, 0.949], ["O", 0.6095, 0.8652, 0.8287], ["O", 0.4136, 0.8884, 0.3971], ["O", 0.081, 0.3128, 0.5511], ["O", 0.0665, 0.2117, 0.3478], ["O", 0.8677, 0.6777, 0.593], ["O", 0.1727, 0.7081, 0.0897], ["O", 0.236, 0.4624, 0.0658], ["Si", 0.6589, 0.8517, 0.1335], ["Si", 0.8848, 0.467, 0.0929], ["O", 0.6247, 0.2899, 0.0969], ["Si", 0.2243, 0.7278, 0.96], ["Si", 0.9822, 0.5975, 0.5611], ["Si", 0.0953, 0.8605, 0.7924], ["O", 0.1474, 0.291, 0.1646], ["Si", 0.3374, 0.2261, 0.9646], ["O", 0.0297, 0.877, 0.4822], ["O", 0.3546, 0.0166, 0.568], ["O", 0.9895, 0.2917, 0.7463], ["Si", 0.415, 0.5857, 0.7226], ["Si", 0.1264, 0.424, 0.137], ["O", 0.1115, 0.4807, 0.262], ["O", 0.7744, 0.5833, 0.7879], ["O", 0.6191, 0.9344, 0.0321], ["Si", 0.4937, 0.3376, 0.1174], ["Si", 0.4942, 0.3988, 0.8843], ["O", 0.9309, 0.0266, 0.073], ["Si", 0.3466, 0.9574, 0.6955], ["O", 0.8813, 0.2895, 0.4464], ["N", 0.7008, 0.3337, 0.3069], ["N", 0.8213, 0.9249, 0.486], ["Si", 0.6239, 0.6995, 0.3099], ["O", 0.9795, 0.8568, 0.7213], ["Ga", 0.9178, 0.837, 0.5868], ["O", 0.4345, 0.0122, 0.1953], ["O", 0.5857, 0.9732, 0.494], ["O", 0.7653, 0.2519, 0.7493], ["Ga", 0.197, 0.985, 0.96], ["Si", 0.002, 0.2296, 0.4655], ["Si", 0.7131, 0.0217, 0.5036], ["Si", 0.1622, 0.6187, 0.7372], ["Si", 0.9274, 0.0241, 0.9347], ["Si", 0.4564, 0.9313, 0.5198], ["N", 0.6338, 0.5699, 0.2352], ["O", 0.9116, 0.1576, 0.8963], ["Si", 0.8777, 0.2694, 0.8245], ["Si", 0.5565, 0.7898, 0.7295], ["Si", 0.8571, 0.0334, 0.1878], ["O", 0.2907, 0.315, 0.6451], ["O", 0.4879, 0.3899, 0.2427], ["O", 0.7563, 0.9333, 0.1958], ["O", 0.0816, 0.6589, 0.6321], ["N", 0.3974, 0.4591, 0.7919], ["O", 0.1956, 0.6749, 0.3164], ["O", 0.21, 0.5043, 0.4689], ["N", 0.5588, 0.8145, 0.2345], ["O", 0.8483, 0.3889, 0.886], ["N", 0.9354, 0.9835, 0.2976], ["O", 0.615, 0.0813, 0.8671], ["O", 0.7826, 0.1478, 0.1905], ["O", 0.4611, 0.5654, 0.595], ["O", 0.5657, 0.6833, 0.4354], ["Si", 0.682, 0.2065, 0.6533], ["N", 0.7743, 0.5351, 0.0255], ["Si", 0.7382, 0.2765, 0.1765], ["Si", 0.6678, 0.9608, 0.9059], ["Si", 0.0458, 0.3891, 0.6711], ["O", 0.3597, 0.6109, 0.1683], ["O", 0.5573, 0.4601, 0.4294], ["O", 0.7314, 0.1225, 0.4096], ["Si", 0.2603, 0.7048, 0.199], ["O", 0.2433, 0.1096, 0.2408], ["O", 0.9846, 0.1006, 0.5118], ["O", 0.8486, 0.3379, 0.1255], ["O", 0.8069, 0.9615, 0.8985], ["O", 0.8775, 0.5574, 0.1989], ["O", 0.018, 0.4525, 0.0575], ["O", 0.218, 0.9161, 0.7344], ["O", 0.2717, 0.288, 0.3715], ["O", 0.6732, 0.7525, 0.6602], ["Si", 0.7473, 0.6363, 0.6649], ["Si", 0.3509, 0.5364, 0.0511], ["O", 0.4014, 0.0482, 0.7869], ["N", 0.1328, 0.7207, 0.8428], ["Si", 0.3444, 0.1067, 0.1453], ["N", 0.3892, 0.2408, 0.1054], ["Si", 0.9586, 0.986, 0.4377], ["O", 0.7301, 0.0792, 0.627], ["Si", 0.7493, 0.4896, 0.8924], ["Si", 0.2744, 0.3806, 0.7664], ["Si", 0.7469, 0.2615, 0.4238], ["Ga", 0.2455, 0.358, 0.5037], ["N", 0.462, 0.2524, 0.8868], ["O", 0.9523, 0.4771, 0.6197], ["O", 0.2491, 0.2979, 0.8792], ["O", 0.2779, 0.8538, 0.9593], ["Si", 0.7564, 0.6221, 0.1604], ["O", 0.6861, 0.548, 0.5813], ["O", 0.5504, 0.1942, 0.6887], ["Si", 0.1865, 0.2286, 0.282], ["Si", 0.1358, 0.5626, 0.3693], ["O", 0.5041, 0.6726, 0.783]]}, "structure_after_r2scan": {"lattice_angstrom": [[11.466, 0.141, -0.104], [0.141, 11.763, 0.325], [-0.104, 0.325, 11.929]], "sites_fractional": [["Si", 0.4959, 0.1419, 0.8016], ["N", 0.7719, 0.7184, 0.3443], ["Si", 0.5589, 0.5604, 0.5052], ["O", 0.6238, 0.4273, 0.8504], ["O", 0.2898, 0.6467, 0.6979], ["N", 0.0585, 0.9553, 0.9006], ["O", 0.3248, 0.8299, 0.2093], ["Si", 0.5988, 0.4461, 0.2975], ["O", 0.0186, 0.61, 0.4233], ["Ga", 0.8301, 0.8537, 0.3441], ["N", 0.1472, 0.4683, 0.7369], ["O", 0.679, 0.2933, 0.5406], ["N", 0.2864, 0.0927, 0.0176], ["N", 0.4511, 0.8668, 0.655], ["Si", 0.4373, 0.8868, 0.2661], ["N", 0.4647, 0.4405, 0.016], ["O", 0.721, 0.7398, 0.0904], ["O", 0.3289, 0.6267, 0.9427], ["O", 0.6142, 0.8486, 0.8339], ["O", 0.4132, 0.8876, 0.4006], ["O", 0.085, 0.3102, 0.5537], ["O", 0.0688, 0.2169, 0.3543], ["O", 0.8634, 0.6805, 0.5873], ["O", 0.1817, 0.7159, 0.0811], ["O", 0.2423, 0.4707, 0.0776], ["Si", 0.6603, 0.8544, 0.1357], ["Si", 0.8854, 0.4676, 0.0899], ["O", 0.6285, 0.2859, 0.1015], ["Si", 0.2312, 0.729, 0.9513], ["Si", 0.9813, 0.6041, 0.5514], ["Si", 0.0915, 0.8643, 0.7939], ["O", 0.1529, 0.2977, 0.1749], ["Si", 0.3364, 0.2225, 0.9688], ["O", 0.0352, 0.8743, 0.4975], ["O", 0.3441, 0.0215, 0.5605], ["O", 0.9868, 0.2924, 0.7414], ["Si", 0.4135, 0.5816, 0.7153], ["Si", 0.1296, 0.4309, 0.1436], ["O", 0.1057, 0.4849, 0.2634], ["O", 0.7742, 0.5785, 0.7788], ["O", 0.6128, 0.9318, 0.0288], ["Si", 0.4949, 0.3341, 0.1186], ["Si", 0.4925, 0.3929, 0.884], ["O", 0.9369, 0.0231, 0.0764], ["Si", 0.3381, 0.9644, 0.6903], ["O", 0.8824, 0.2918, 0.4539], ["N", 0.7035, 0.3354, 0.3052], ["N", 0.8231, 0.933, 0.4965], ["Si", 0.6335, 0.6994, 0.3162], ["O", 0.9673, 0.8628, 0.7314], ["Ga", 0.9167, 0.8366, 0.5963], ["O", 0.4407, 0.0143, 0.2038], ["O", 0.5806, 0.9823, 0.4957], ["O", 0.7599, 0.2541, 0.7484], ["Ga", 0.2046, 0.9812, 0.9606], ["Si", 0.0064, 0.2288, 0.4711], ["Si", 0.711, 0.0275, 0.5103], ["Si", 0.1585, 0.6216, 0.7354], ["Si", 0.9282, 0.0191, 0.94], ["Si", 0.4508, 0.9362, 0.5196], ["N", 0.635, 0.5748, 0.2342], ["O", 0.9113, 0.153, 0.8957], ["Si", 0.8768, 0.267, 0.8215], ["Si", 0.5562, 0.7878, 0.7299], ["Si", 0.8648, 0.0283, 0.1909], ["O", 0.2893, 0.3113, 0.6548], ["O", 0.4867, 0.3927, 0.2364], ["O", 0.7626, 0.9302, 0.1913], ["O", 0.0741, 0.6642, 0.6302], ["N", 0.3937, 0.4572, 0.7912], ["O", 0.2079, 0.6689, 0.3054], ["O", 0.2133, 0.4987, 0.466], ["N", 0.5644, 0.816, 0.2376], ["O", 0.8501, 0.3826, 0.8855], ["N", 0.938, 0.9787, 0.3074], ["O", 0.6077, 0.0685, 0.8521], ["O", 0.7917, 0.1459, 0.1964], ["O", 0.4537, 0.5539, 0.5904], ["O", 0.5494, 0.6753, 0.425], ["Si", 0.6757, 0.2107, 0.6531], ["N", 0.7661, 0.5294, 0.0135], ["Si", 0.7444, 0.275, 0.1824], ["Si", 0.6645, 0.9508, 0.9039], ["Si", 0.045, 0.3902, 0.665], ["O", 0.3766, 0.6176, 0.1577], ["O", 0.5545, 0.4571, 0.4241], ["O", 0.7305, 0.1289, 0.4146], ["Si", 0.2716, 0.7071, 0.1904], ["O", 0.2467, 0.1112, 0.2509], ["O", 0.9927, 0.0978, 0.5158], ["O", 0.8547, 0.3389, 0.1298], ["O", 0.8066, 0.9562, 0.9069], ["O", 0.8673, 0.5602, 0.1859], ["O", 0.0211, 0.4603, 0.0569], ["O", 0.2083, 0.9225, 0.7277], ["O", 0.2804, 0.2818, 0.3821], ["O", 0.6702, 0.7559, 0.6544], ["Si", 0.7432, 0.6363, 0.6557], ["Si", 0.3595, 0.5383, 0.0499], ["O", 0.3863, 0.0569, 0.7787], ["N", 0.1339, 0.7213, 0.839], ["Si", 0.3433, 0.1067, 0.1525], ["N", 0.39, 0.2384, 0.1059], ["Si", 0.9631, 0.9853, 0.446], ["O", 0.7232, 0.0829, 0.6309], ["Si", 0.7476, 0.4833, 0.8823], ["Si", 0.2709, 0.3796, 0.7685], ["Si", 0.7466, 0.2651, 0.4271], ["Ga", 0.2515, 0.3522, 0.5088], ["N", 0.461, 0.2465, 0.8892], ["O", 0.9512, 0.4794, 0.6043], ["O", 0.2441, 0.2992, 0.8846], ["O", 0.29, 0.8524, 0.9428], ["Si", 0.7396, 0.6075, 0.1345], ["O", 0.6808, 0.5488, 0.578], ["O", 0.5406, 0.2055, 0.687], ["Si", 0.1924, 0.2299, 0.2924], ["Si", 0.1396, 0.5641, 0.3651], ["O", 0.5073, 0.6637, 0.7721]]}, "run_times": ["r²SCAN and HSE06 on the channel's crystal in our DFT code (8 atoms): 91 s on 16 vCPUs (AMD EPYC).", "melt, quench and vibrations of the glass with PET-MAD, 6 runs (119 atoms): 2,761 to 3,071 s each on 4 vCPUs (AMD EPYC).", "r²SCAN relaxation of the glass in our DFT code, 5 runs (119 atoms): 201 to 391 s each on 16 vCPUs (Intel Xeon).", "levels of the glass in our DFT code, once with HSE06 and twice with dielectric-dependent PBE0, 5 runs (119 atoms): 186 to 902 s each on 16 vCPUs (AMD EPYC, Intel Xeon).", "r²SCAN relaxation of the glass in our DFT code, with no result: 1,004 s on 16 vCPUs (Intel Xeon).", "melt and quench of the insulator on the channel with PET-MAD, 10 runs (265 atoms): 810 to 1,502 s each on 16 vCPUs (AMD EPYC, Intel Xeon).", "r²SCAN relaxation of the stack in our DFT code, 10 runs (265 atoms): 335 to 1,090 s each on 16 vCPUs (AMD EPYC, Intel Xeon)."]}